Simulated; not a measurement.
{"formula": "Ca3MgN2", "space_group": "C2/m", "property": "optical response and colour of a metal", "method": {"name": "r²SCAN+rVV10", "program": "dft", "known_error": "In our tests on 21 metals, its reflectance near 633 nm missed the measured one by 4 percentage points in the median, but by 19 to 28 in copper, TiN and AuAl₂, and in an earlier test by 38 in VN."}, "notes": ["The spectrum is that of independent particles, without local fields or spin–orbit coupling. The free electrons' damping isn't calculated, but taken as 0.1 eV. The transitions between bands are smeared by 0.1 eV, and their lifetimes, which would smooth peaks and dips, are left out.", "A reflectance is a flat surface's at normal incidence, and the colour is that of its mirror reflection in daylight. They and ε are means over polarisations. The film is free-standing and has that mean ε, and the sunlight is AM1.5G. The sphere is far smaller than the wavelength, and a value for a range is a mean over photon energy. The dip is the lowest clear local minimum from 390 to 750 nm, and its place is only rough.", "Local fields would change ε most for light polarised perpendicular to its layers.", "The lowest plasmon is taken as the first energy at which ε₁ rises through zero with an ε₂ under 2, or under 5 if that zero is sharp. The strongest peak of energy loss can lie far higher."], "values": {"unscreened_plasma_energy_of_free_electrons_eV": 2.46, "least_unscreened_plasma_energy_over_polarisations_eV": 0.94, "polarisation_of_plasmon_and_onset": "in the direction in which the crystal conducts best", "lowest_plasmon_eV": 1.42, "interband_onset_eV": null, "width_of_clear_window_above_plasmon_eV": 0.39, "reflectance_percent": {"450 nm": 26, "550 nm": 22, "633 nm": 17, "650 nm": 17}, "permittivity_at_633_nm": {"ε1": 5.9, "ε2": 2.7}, "dip_in_reflectance": {"wavelength_nm": 740, "reflectance_percent": 13}, "interband_ε2": {"0.5 eV": 17, "0.75 eV": 3.6, "1 eV": 1.3, "1.25 eV": 0.89, "1.5 eV": 0.82, "2 eV": 2.8, "3 eV": 5.1, "5 eV": 3.5}, "colour_CIELAB": {"L*": 53, "a*": -5, "b*": -7, "C*": 9}, "sunlight_absorbed_by_an_opaque_piece_percent": 67, "daylight_through_a_10_nm_film_percent": 61, "width_of_hyperbolic_range_eV": 0.93, "absorption_of_a_small_sphere_in_water_um2_per_um3": {"400 to 700 nm": 13, "700 to 1350 nm": 18}, "mean_interband_ε2_from_800_to_2500_nm": 3.3}, "structure": {"cell": {"a": 15.189, "b": 3.485, "c": 11.941, "beta": 124.16}, "sites": [["Ca", "4i", 0.1426, 0, 0.2167], ["Ca", "4i", 0.3519, 0, 0.5226], ["Ca", "4i", 0.3543, 0, 0.0429], ["Mg", "4i", 0.1839, 0, 0.7449], ["N", "4i", 0.2449, 0, 0.124], ["N", "4i", 0.2528, 0, 0.63]], "relaxed_in": "r²SCAN+rVV10", "starting_structure": "a calculated one from the Alexandria database"}, "ground_state": {"method": "r²SCAN+rVV10", "program": "dft", "energy_above_hull_meV_per_atom": 60, "magnetic_order": "none"}, "notes_on_the_results": {"notes": ["The free electrons' plasma energy is 2.46 eV (3.4 along b, 2.4 at 7° from c and 0.9 nearly perpendicular to the bc plane). The plasmon is given for light polarised in the direction in which the crystal conducts best. With the transitions between bands, the lowest plasmon lies at 1.42 eV, where that polarisation's ε₁ rises through zero and ε₂, with the free electrons' part, is 0.68.", "Up to 8 eV, the mean ε₂ of the transitions between bands has local peaks of 17 at 0.4 eV, 6.1 at 2.7 eV and 4.6 at 4.5 eV. For light polarised in the direction in which the crystal conducts best, the ε₂ of the transitions between bands is already over 1 at 0.3 eV, the lowest energy that is looked at, so no onset is given. But it falls under 1 higher up. Counting only energies below 5 eV, it stays there longest from 0.43 eV, and that stretch ends at 1.81 eV. It stays under 1 from the plasmon up to 1.81 eV, which is a clear window of 0.39 eV.", "At 633 nm, by axis, ε is 2.1 + 1.4i along c, 3.3 + 1.5i along b and 12 + 5.2i perpendicular to the bc plane. Depending on the polarisation, the reflectance runs from 7 to 34%, a contrast of 26 points by the unrounded values.", "Between 0.5 and 5 eV, a small sphere of it in water absorbs with its most prominent peak at 1.15 eV, where its cross-section for each volume is 58 μm² per μm³ and ε is −3.5 + 0.85i for the polarisation that absorbs most. The sphere's plasmon needs ε₁ near −3.5 and a small ε₂.", "From 0.50 eV to 1.43 eV the crystal is hyperbolic: ε₁ is negative for one polarisation and positive for another, and in both larger in size than ε₂. The loss matters least at 0.88 eV, where ε is −9.9 + 1.8i along b and 6.4 + 0.69i perpendicular to the bc plane. Its lower end is set by the positive ε₁, and just beyond it ε is 4.1 + 4.6i nearly perpendicular to the bc plane. Its upper end is set by the negative ε₁, and just beyond it ε is −1.3 + 1.3i along c."]}, "run_times": {"this_property": ["r²SCAN+rVV10 single point with independent-particle optics (12 atoms, 300 k-points, 155 bands, k·p interpolation between the k-points): 55 s on 16 vCPUs (AMD EPYC)."]}}